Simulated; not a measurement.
{"formula": "Na2TiSi4O11", "space_group": "I4/m", "property": "relaxed structure and formation energy", "method": {"name": "r²SCAN", "program": "dft", "known_error": "On oxides and halides in our tests, it missed measured formation enthalpies by 0.07 eV per atom and volumes by 1% on average. Its competing phases and elements may have used any of our builds. Put on one zero, their energies agreed within 0.13 meV per atom in nine of ten, but about one magnetic run in fifty ended in another state."}, "notes": ["A learned potential took the relaxation's first steps, and DFT finished it. No distortion of lower symmetry was looked for, except any that an order of spins or orbitals brings, so the crystal may be unstable against one.", "The hull is built from a list of measured and predicted phases of these elements, in the same method. Most of those were relaxed by a learned potential and then loosely by DFT, which in a few left the potential's cell as it was.", "In our tests the cohesive energies of 22 transition metals missed by 0.4 eV per atom on average, and a compound carries its elements' errors in proportion.", "A label such as O1 counts that element's sites, in the structure's order.", "The formation energy is relative to bcc Na, ω-Ti (lower in r²SCAN than its usual form), diamond Si and O₂ molecules.", "Our list of phases has no other structure of this formula, so none was compared.", "In a wide-gap oxide of Ti, V, Nb, Ta, Mo or W, the gap in r²SCAN is typically 0 to 15% below the measured edge of absorption, by our tests."], "structure": {"cell": {"a": 10.745, "c": 7.806}, "sites": [["Na", "8h", 0.1286, 0.1835, 0], ["Ti", "4e", 0, 0, 0.2564], ["Si", "16i", 0.012, 0.6914, 0.3078], ["O", "2a", 0, 0, 0], ["O", "2b", 0, 0, 0.5], ["O", "8h", 0.1968, 0.5444, 0], ["O", "16i", 0.0511, 0.8225, 0.2315], ["O", "16i", 0.0973, 0.3683, 0.1876]], "relaxed_in": "r²SCAN", "before_relaxation": {"source": "a measured one from the Crystallography Open Database", "space_group": "I4/m", "cell": {"a": 10.727, "c": 7.948}, "sites": [["Na", "8h", 0.1378, 0.1858, 0], ["Ti", "4e", 0, 0, 0.2604], ["Si", "16i", 0.0118, 0.6915, 0.3076], ["O", "2a", 0, 0, 0], ["O", "2b", 0, 0, 0.5], ["O", "8h", 0.1976, 0.54, 0], ["O", "16i", 0.0488, 0.8246, 0.2316], ["O", "16i", 0.0977, 0.3676, 0.1938]]}}, "values": {"formation_energy_eV_per_atom": -2.931, "energy_above_hull_meV_per_atom": 11, "cohesive_energy_eV_per_atom": 6.08, "band_gap_eV": 3.26, "gap_is_direct": true, "least_direct_gap_eV": 3.26, "density_g_per_cm3": 2.82, "volume_Å3_per_atom": 12.52, "magnetic_order": "none", "dimensions_of_bonding": 3, "is_polar": false, "nearest_neighbours_Å": {"Si–O": 1.59, "Ti–O": 1.9, "Na–O": 2.36}, "neighbours": {"Na": "7 O at 2.36 to 2.65 Å", "Ti": "6 O (1 at 1.90, 4 at 1.99 and 1 at 2.00 Å) [TiO₆ octahedron, angles 84 to 96°]", "Si": "4 O at 1.59 to 1.64 Å [SiO₄ tetrahedron, angles 106 to 115°]", "O1": "2 Ti at 2.00 Å (180° apart) and 4 Na at 2.41 Å", "O2": "2 Ti at 1.90 Å (180° apart)", "O3": "2 Si at 1.62 Å (136° apart)", "O4": "1 Si at 1.59 Å, 1 Ti at 1.99 Å (Si–O–Ti 138°) and 2 Na at 2.36 and 2.65 Å", "O5": "2 Si at 1.63 and 1.64 Å (138° apart) and 1 Na at 2.49 Å"}, "shortest_distances_of_other_pairs_Å": {"Si–Si": 3.0, "Na–Ti": 3.13, "Na–Si": 3.14, "Ti–Si": 3.34, "Na–Na": 3.41, "Ti–Ti": 3.8}, "lowest_mixture_of_other_formulas": [{"formula": "Na2Ti2Si2O9", "space_group": "Pbcn", "share_of_atoms": 0.417, "formation_energy_eV_per_atom": -3.009, "structure_is_from": "the Materials Project"}, {"formula": "SiO2", "space_group": "P3_221", "share_of_atoms": 0.333, "formation_energy_eV_per_atom": -3.021, "structure_is_from": "the Materials Project"}, {"formula": "Na2Si2O5", "space_group": "P2_1/c", "share_of_atoms": 0.25, "formation_energy_eV_per_atom": -2.728, "structure_is_from": "the Materials Project"}], "energy_above_that_mixture_meV_per_atom": 11}, "measured": ["Measured at an unlisted temperature: a = 10.727 Å and c = 7.948 Å (Peacor and Buerger, American Mineralogist 47, 539, 1962; COD 9000110). The relaxed volume is 1.5% smaller. In the measured cell, the relaxed fractional coordinates put every atom within 0.11 Å of its measured place.", "Measured: density 2.75 g/cm³ (narsarsukite).", "Measured: volume 12.70 Å³/atom (diffraction)."], "notes_on_the_results": {"notes": ["Through its 7 O, Na shares faces with 2 Na and 2 Ti, edges with 2 Si, and corners with 1 Na and 4 Si. Through its 6 O, Ti shares faces with 4 Na, and corners with 2 Ti (Ti–O–Ti 180°) and 4 Si. Through its 4 O, Si shares an edge with 1 Na, and corners with 2 Na, 1 Ti and 3 Si (Si–O–Si 136 to 138°).", "The relaxed crystal is itself among the listed phases, one from the Materials Project, and the Materials Project or the COD lists a sample in its space group.", "No moments survive from a start with parallel spins.", "The band gap is direct, at the zone-boundary point k = (0.5, 0.5, 0). The conduction bands are as low at the zone-boundary point k = (1, 0, 0), to within 0.01 eV. Here k is in the reciprocal axes of the conventional cell."]}, "run_times": {"relaxation_and_ground_state": ["The learned potential PET-MAD, first guess at the structure, which DFT may not use (36 atoms): 14 s on 4 vCPUs (Intel Xeon).", "r²SCAN single point, 2 runs (36 atoms): 9 s (3×3×3 k-mesh, spin-polarised) and 13 s (96 k-points) on 16 vCPUs (AMD EPYC).", "r²SCAN relaxation (36 atoms, 3×3×3 k-mesh, 4 steps): 10 s on 16 vCPUs (AMD EPYC).", "r²SCAN single point with band energies, 2 runs (36 atoms, 3×3×3 k-mesh): 9 s (bands at 21 k-points) and 12 s (bands at 37 k-points) on 16 vCPUs (AMD EPYC).", "Together these used 15 vCPU-minutes."]}}